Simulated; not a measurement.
{"formula": "Ca3Ir2Ge4", "space_group": "C2/m", "property": "relaxed structure and formation energy", "method": {"name": "r²SCAN", "program": "dft", "known_error": "On alloys and other crystals with few anions or none in our tests, it missed measured formation enthalpies by 0.05 eV per atom and volumes by 1.5% on average. Its competing phases and elements may have used any of our builds. Put on one zero, their energies agreed within 0.13 meV per atom in nine of ten, but about one magnetic run in fifty ended in another state."}, "notes": ["A learned potential took the relaxation's first steps, and DFT finished it. No distortion of lower symmetry was looked for, except any that an order of spins or orbitals brings, so the crystal may be unstable against one.", "The values with spin–orbit coupling rest on a further run, with no atom moved. All the others leave it out.", "The hull is built from a list of measured and predicted phases of these elements, in the same method. Most of those were relaxed by a learned potential and then loosely by DFT, which in a few left the potential's cell as it was.", "In our tests the cohesive energies of 22 transition metals missed by 0.4 eV per atom on average, and a compound carries its elements' errors in proportion.", "The states at the Fermi level are averaged over about 0.1 eV.", "A label such as Ca1 counts that element's sites, in the structure's order.", "The formation energy is relative to fcc Ca, fcc Ir and diamond Ge.", "Our list of phases has no other structure of this formula, so none was compared."], "structure": {"cell": {"a": 11.016, "b": 4.316, "c": 8.19, "beta": 107.26}, "sites": [["Ca", "2a", 0, 0, 0], ["Ca", "4i", 0.3867, 0, 0.3053], ["Ir", "4i", 0.3094, 0, 0.6384], ["Ge", "4i", 0.1035, 0, 0.4066], ["Ge", "4i", 0.2783, 0, 0.9201]], "relaxed_in": "r²SCAN", "before_relaxation": {"source": "a calculated one from the Alexandria database", "space_group": "C2/m", "cell": {"a": 10.997, "b": 4.377, "c": 8.245, "beta": 106.98}, "sites": [["Ca", "2a", 0, 0, 0], ["Ca", "4i", 0.3862, 0, 0.3049], ["Ir", "4i", 0.3102, 0, 0.6379], ["Ge", "4i", 0.1017, 0, 0.4062], ["Ge", "4i", 0.2767, 0, 0.9196]]}}, "values": {"formation_energy_eV_per_atom": -0.715, "energy_above_hull_meV_per_atom": 30, "cohesive_energy_eV_per_atom": 4.72, "band_gap_eV": 0.0, "states_at_fermi_level_per_eV_per_atom": 0.44, "unenhanced_sommerfeld_coefficient_mJ_per_K2_per_mol_of_atoms": 1.04, "density_g_per_cm3": 7.1, "volume_Å3_per_atom": 20.66, "magnetic_order": "none", "formation_energy_with_spin_orbit_eV_per_atom": -0.707, "band_gap_with_spin_orbit_eV": 0.0, "states_at_fermi_level_with_spin_orbit_per_eV_per_atom": 0.45, "dimensions_of_bonding": 3, "is_polar": false, "nearest_neighbours_Å": {"Ir–Ge": 2.43, "Ca–Ge": 3.02}, "neighbours": {"Ca1": "8 Ge (6 at 3.18 and 2 at 3.32 Å), 4 Ir at 3.76 Å and 4 Ca at 3.78 Å", "Ca2": "8 Ge at 3.02 to 3.46 Å, 4 Ir (1 at 3.09, 2 at 3.18 and 1 at 3.24 Å) and 3 Ca (1 at 3.42 and 2 at 3.78 Å)", "Ir": "4 Ge (3 at 2.43 and 1 at 2.49 Å), 4 Ca (1 at 3.09, 2 at 3.18 and 1 at 3.24 Å) and 2 Ir at 3.12 Å", "Ge1": "3 Ir (2 at 2.43 and 1 at 2.49 Å), 1 Ge at 3.10 Å and 6 Ca (2 at 3.14, 3 at 3.18 and 1 at 3.46 Å)", "Ge2": "1 Ir at 2.43 Å, 2 Ge at 2.69 Å and 6 Ca at 3.02 to 3.32 Å"}, "lowest_mixture_of_other_formulas": [{"formula": "CaIr2Ge2", "space_group": "I4/mmm", "share_of_atoms": 0.556, "formation_energy_eV_per_atom": -0.736, "structure_is_from": "the Materials Project"}, {"formula": "CaGe", "space_group": "Cmcm", "share_of_atoms": 0.444, "formation_energy_eV_per_atom": -0.757, "structure_is_from": "the Materials Project"}], "energy_above_that_mixture_meV_per_atom": 30}, "notes_on_the_results": {"notes": ["The relaxed crystal is itself among the listed phases, one from Alexandria.", "No lower state came from starting with parallel or opposed spins."]}, "run_times": {"relaxation_and_ground_state": ["The learned potential PET-MAD, first guess at the structure, which DFT may not use (9 atoms): 13 s on 4 vCPUs (AMD EPYC).", "r²SCAN single point, 5 runs (9 atoms): from 12 s (192 k-points, light settings) to 17 s (240 k-points, light settings) on 4 vCPUs (AMD EPYC), summing to 77 s.", "r²SCAN single point, 8 runs: from 9 s (9 atoms, 192 k-points, spin-polarised, light settings) to 18 s (18 atoms, 120 k-points, spin-polarised, light settings) on 16 vCPUs (AMD EPYC), summing to 1.7 min.", "r²SCAN relaxation (9 atoms, 240 k-points, 6 steps): 12 s on 16 vCPUs (AMD EPYC).", "r²SCAN single point with band energies (9 atoms, 240 k-points, bands at 369 k-points): 15 s on 16 vCPUs (AMD EPYC).", "r²SCAN single point with density of states (9 atoms, 135 k-points, 1,080-point k-mesh for the density of states): 12 s on 16 vCPUs (AMD EPYC).", "r²SCAN+SOC single point with density of states (9 atoms, 135 k-points, 1,080-point k-mesh for the density of states): 44 s on 16 vCPUs (AMD EPYC).", "Together these used 55 vCPU-minutes."]}}